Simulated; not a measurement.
{"film": "amorphous silicon oxycarbide with 9% C and no H", "guest": "Pb", "method": "Plane-wave PAW DFT in our DFT code, at Γ, in fixed periodic cells with one added atom of the guest. Many starts were proposed by a learned potential, and r²SCAN found every structure here, with a cutoff of 330 eV, coarse grids and a held total spin. Energies are single points at those structures, with a free spin and the program's search for lower electronic states, in r²SCAN, r²SCAN+rVV10 and PBEsol at 570 eV, and in HSE06 and DD-PBE0 at 510 eV. (The cutoffs are smooth, and the program's warnings quote their upper ends, 10% higher.) Another method may prefer another site, spin or path than r²SCAN's. DD-PBE0 is PBE0 with 1/ε∞ of exact exchange, here 0.39. A full shell with a wide gap was tested for a magnetic state only in r²SCAN. There is no spin–orbit coupling, and no thermal or zero-point term. A cell's highest filled and lowest empty Kohn–Sham levels are given where they lie at the guest, shifted for its images, which can put them outside the gap.", "cells": "The film is modelled by 5 periodic cells, with no surface, which were chosen from 12 for a low energy and a wide gap. Each was built from chosen groups, with no dangling bond, by Wooten, Winer and Weaire's bond switching on our own rough springs, at a chosen 2.3 g/cm³, so its chemistry is assumed, and a deposited film has more defects. The learned potential PET-MAD-S 1.6 then relaxed each, with or without a brief anneal, and kept whichever of 50 or more local disturbances lowered it, and r²SCAN+rVV10 relaxed it to zero stress. This record uses 3 of them.", "check_against_measurements": "We found no measured energy of solution or charge level to check these against. Ten ions' bonds in silica, two silicate glasses and As₂Se₃ were a mean of 3.7% from those in X-ray absorption, and mostly too long, which missed our mark of 3%. The measured ions have compensating charges nearby, which these lack, and six are in a glass of another composition.", "known_errors": "Cells scatter by a median 0.14 eV, and in 10 trials another seed's first search moved the stablest energy by a mean of 0.15 eV (each about 6% of a typical one), and at worst by 0.65 eV. In cells four times as large, 9 energies at charge +1 moved by a mean of 0.02 eV (about 1%), 16 at +2 by 0.10 eV (2%), and 10 at higher charges by 0.25 eV (5%), and at worst by 0.53 eV. About a tenth of charged sites have a potential that is centred away from the guest, and can be further off. VASP's r²SCAN, at the same structures, differed from 21 energies of solution by a mean of 0.04 eV (1.5%). A search twice as hard found a site over 0.1 eV lower for 16 of 81 charges, and ended that much higher for 3. Real films have rarer and deeper sites, and other defects, than a few small cells do, and their density may differ.", "film_alone": {"atoms_in_a_cell": {"Si": 42, "C": 10, "O": 64}, "density_g_per_cm3": 2.38, "r²SCAN_permittivity_at_Γ_as_a_median_of_three_cells": {"static": 4.67, "optical": 2.57}, "gap_at_Γ_eV": {"r²SCAN": 5.34, "r²SCAN+rVV10": 5.29, "PBEsol": 4.69, "HSE06": 6.15, "DD-PBE0": 8.11}}, "definitions": "An energy of solution is that of moving one atom from its own crystal (fcc Pb, relaxed in each semilocal method on a dense mesh), or from the vacuum, to the lowest site found in a cell. Any electrons go to or from the middle of that method's gap. A real contact sets another Fermi level, and each eV higher adds the charge × 1 eV, so a negative energy needn't mean that the metal dissolves. A charge is the whole cell's, and needn't be the guest's oxidation state. Its images are corrected by Kumagai and Oba's scheme. Charges from 0 to +3 were tried. A learned potential relaxed over 100 starts in a cell, in its voids and its bonds, and at each charge r²SCAN relaxed the lowest few and some others. The guest replaces no atom, so a slow reaction with the film could end lower. A charge has values only if r²SCAN leaves no loose electron, hole or spin in the film in at least half of the cells, though the film's own bonds may take up or give a pair of electrons. A level under 0 or over the gap lies in a band. Two of the film's atoms count as bonded up to 0.33 Å over their covalent radii's sum, unless both are Si, Ge, B or P and they share two or more N, O or C neighbours. A bond is listed as broken or made only if their distance also changes by over 0.5 Å, and a metal's contacts with metals, Si or Ge aren't listed.", "stablest_charge_at_mid-gap": {"r²SCAN": "0", "r²SCAN+rVV10": "0", "PBEsol": "0", "HSE06": "0", "DD-PBE0": "0"}, "its_mean_energy_of_solution_eV": {"from_its_crystal": {"r²SCAN": 1.09, "r²SCAN+rVV10": 0.99, "PBEsol": 1.35}, "from_the_free_atom": {"r²SCAN": -1.72, "r²SCAN+rVV10": -2.11, "PBEsol": -1.99, "HSE06": -1.47, "DD-PBE0": -1.38}}, "references'_moments_μB": {"the_free_atom": 2.0}, "mean_charge_levels_over_the_valence_edge_eV": {"r²SCAN": {"+2/0": 2.12}, "r²SCAN+rVV10": {"+2/0": 2.14}, "PBEsol": {"+2/0": 1.95}, "HSE06": {"+2/0": 2.67}, "DD-PBE0": {"+2/+1": 3.71, "+1/0": 3.76}}, "methods_agree_on": {"the_stablest_charge": true, "the_sign_from_its_crystal": true, "the_sign_from_the_free_atom": true}, "by_charge": {"0": {"mean_from_its_crystal_eV": {"r²SCAN": 1.09, "r²SCAN+rVV10": 0.99, "PBEsol": 1.35}, "mean_from_the_free_atom_eV": {"r²SCAN": -1.72, "r²SCAN+rVV10": -2.11, "PBEsol": -1.99, "HSE06": -1.47, "DD-PBE0": -1.38}, "r²SCAN_lowest_sites": {"cell 1": {"from_its_crystal_eV": 1.02, "film's_bonds_changed": {"broken": {"Si–O": 1}}, "neighbours_Å": "O 2.15, O 2.67, Si 2.78", "guest's_Bader_charge_e": 1.01, "cell's_moment_μB": 0, "highest_filled_level": {"over_the_film's_valence_edge_eV": 1.62, "share_on_the_guest": 0.31}, "lowest_empty_level": {"over_the_film's_valence_edge_eV": 4.49, "share_on_the_guest": 0.58}, "atoms_within_3.6_Å_of_the_guest_xyz": "O 1.30 1.39 1.00; O -1.19 1.96 -1.36; Si -1.53 0.34 2.29; Si 2.04 1.06 2.38; Si -2.04 1.24 -2.58"}, "cell 2": {"from_its_crystal_eV": 1.48, "film's_bonds_changed": {"broken": {"Si–O": 1}}, "neighbours_Å": "O 2.11, Si 2.76", "guest's_Bader_charge_e": 1.06, "cell's_moment_μB": 0, "highest_filled_level": {"over_the_film's_valence_edge_eV": 1.45, "share_on_the_guest": 0.27}, "lowest_empty_level": {"over_the_film's_valence_edge_eV": 4.25, "share_on_the_guest": 0.61}, "atoms_within_3.6_Å_of_the_guest_xyz": "O -1.39 1.25 0.98; Si -1.25 0.00 -2.47; O 1.11 2.23 -1.28; O 0.34 -0.28 -3.03; Si -2.60 2.14 0.46; O 2.84 0.39 -2.16"}, "cell 3": {"from_its_crystal_eV": 0.78, "film's_bonds_changed": {"broken": {"Si–C": 2}}, "neighbours_Å": "C 2.38, O 2.60, C 2.65", "guest's_Bader_charge_e": 1.16, "cell's_moment_μB": 0, "highest_filled_level": {"over_the_film's_valence_edge_eV": 1.02, "share_on_the_guest": 0.13}, "atoms_within_3.6_Å_of_the_guest_xyz": "C -0.17 2.10 1.11; O 1.32 -0.88 2.06; C -2.60 -0.12 0.48; O -1.64 1.74 -1.31; O -1.03 -2.14 1.33; Si -2.68 0.42 -1.24; O 1.53 -2.56 -0.05; O -2.00 -0.76 -2.26; Si -1.47 2.77 0.01; O 2.41 2.21 -0.18; Si 1.87 -2.32 1.51; Si 1.47 2.86 1.02; Si -2.64 -1.78 1.13; Si -0.60 1.89 2.88"}}}, "+1": {"mean_from_its_crystal_eV": {"r²SCAN": 1.7, "r²SCAN+rVV10": 1.56, "PBEsol": 1.97}, "mean_from_the_free_atom_eV": {"r²SCAN": -1.11, "r²SCAN+rVV10": -1.53, "PBEsol": -1.38, "HSE06": -1.03, "DD-PBE0": -1.09}, "r²SCAN_lowest_sites": {"cell 1": {"from_its_crystal_eV": 1.71, "charge_correction_in_that_eV": 0.37, "film's_bonds_changed": "none", "neighbours_Å": "O 2.60, O 2.66", "guest's_Bader_charge_e": 0.89, "cell's_moment_μB": 1.0, "guest's_Hirshfeld_moment_μB": 0.8, "highest_filled_level": {"over_the_film's_valence_edge_eV": 2.29, "share_on_the_guest": 0.75}, "lowest_empty_level": {"over_the_film's_valence_edge_eV": 3.48, "share_on_the_guest": 0.67}, "atoms_within_3.6_Å_of_the_guest_xyz": "O 2.49 -0.31 -0.68; O -1.61 -1.02 -1.85; O -2.85 0.15 -0.09; O 1.57 -2.34 -1.80; Si -2.88 0.01 -1.72; O 0.12 3.37 1.09"}, "cell 2": {"from_its_crystal_eV": 1.84, "charge_correction_in_that_eV": 0.35, "film's_bonds_changed": {"made": {"Si–O": 1}}, "neighbours_Å": "O 2.53, O 2.60", "guest's_Bader_charge_e": 0.87, "cell's_moment_μB": 1.0, "guest's_Hirshfeld_moment_μB": 0.8, "highest_filled_level": {"over_the_film's_valence_edge_eV": 2.33, "share_on_the_guest": 0.74}, "lowest_empty_level": {"over_the_film's_valence_edge_eV": 3.69, "share_on_the_guest": 0.63}, "atoms_within_3.6_Å_of_the_guest_xyz": "O 0.07 1.01 2.32; O 2.20 0.40 1.34; O -1.76 -1.78 1.29; Si 1.69 0.83 2.88; O 3.09 1.27 -0.96; O -3.32 0.25 1.35"}, "cell 3": {"from_its_crystal_eV": 1.55, "charge_correction_in_that_eV": 0.34, "film's_bonds_changed": "none", "neighbours_Å": "O 2.50, O 2.71", "guest's_Bader_charge_e": 0.88, "cell's_moment_μB": 1.0, "guest's_Hirshfeld_moment_μB": 0.78, "highest_filled_level": {"over_the_film's_valence_edge_eV": 2.32, "share_on_the_guest": 0.73}, "lowest_empty_level": {"over_the_film's_valence_edge_eV": 3.73, "share_on_the_guest": 0.62}, "atoms_within_3.6_Å_of_the_guest_xyz": "O 0.77 -0.03 -2.38; O -0.48 -1.45 2.24; O 0.43 2.65 0.80; O -0.07 0.94 2.72; O 0.34 2.47 -1.78; Si -1.10 -0.23 3.15; Si 0.41 2.45 2.42; O -2.50 0.18 2.44; Si 2.43 0.22 -2.51"}}}, "+2": {"mean_from_its_crystal_eV": {"r²SCAN": 2.19, "r²SCAN+rVV10": 1.99, "PBEsol": 2.14}, "mean_from_the_free_atom_eV": {"r²SCAN": -0.63, "r²SCAN+rVV10": -1.11, "PBEsol": -1.21, "HSE06": -0.66, "DD-PBE0": -0.74}, "r²SCAN_lowest_sites": {"cell 1": {"from_its_crystal_eV": 2.15, "charge_correction_in_that_eV": 1.41, "film's_bonds_changed": "none", "neighbours_Å": "O 2.38, O 2.50, O 2.71", "guest's_Bader_charge_e": 1.59, "cell's_moment_μB": 0, "lowest_empty_level": {"over_the_film's_valence_edge_eV": 2.22, "share_on_the_guest": 0.62}, "atoms_within_3.6_Å_of_the_guest_xyz": "O 1.05 1.21 -1.75; O 2.19 -1.11 0.45; O -1.88 -1.81 -0.75; O -0.11 2.87 -0.37; O -2.58 0.57 -1.21; O 2.69 1.37 0.74; Si -3.17 -0.82 -0.55; O -3.12 -0.66 1.06; O -1.21 -0.49 -3.13; O -0.17 2.55 2.25; O 1.27 -3.13 -0.68; Si 0.99 2.91 -1.57; Si 3.33 -0.08 1.07; Si -0.86 3.32 1.01"}, "cell 2": {"from_its_crystal_eV": 2.62, "charge_correction_in_that_eV": 1.32, "film's_bonds_changed": "none", "neighbours_Å": "O 2.54, O 2.54, O 2.55, O 2.58, O 2.68", "guest's_Bader_charge_e": 1.56, "cell's_moment_μB": 0, "lowest_empty_level": {"over_the_film's_valence_edge_eV": 2.23, "share_on_the_guest": 0.59}, "atoms_within_3.6_Å_of_the_guest_xyz": "O -0.41 -1.37 -2.10; O 2.16 -1.01 0.89; O 0.81 1.84 -1.57; O -0.04 -2.58 0.12; O 1.32 1.04 2.08; O -1.19 1.54 2.27; O -0.76 2.95 0.11; O 2.19 -1.81 -1.49; Si -0.41 -2.90 -1.47; Si 2.57 -0.01 2.15; Si 0.09 1.05 3.19; Si -0.28 3.13 -1.46; O -0.11 -0.55 3.52; Si 2.41 1.70 -2.06; Si 3.16 -1.70 -0.21"}, "cell 3": {"from_its_crystal_eV": 1.79, "charge_correction_in_that_eV": 1.29, "film's_bonds_changed": "none", "neighbours_Å": "O 2.46, O 2.57, O 2.69", "guest's_Bader_charge_e": 1.6, "cell's_moment_μB": 0, "lowest_empty_level": {"over_the_film's_valence_edge_eV": 2.36, "share_on_the_guest": 0.62}, "atoms_within_3.6_Å_of_the_guest_xyz": "O -0.38 1.19 -2.12; O 1.70 1.61 -1.06; O -2.30 -0.62 -1.24; O 2.14 -0.89 -1.62; O 1.78 1.77 1.46; O -0.19 -1.61 -2.42; O -2.17 1.90 1.07; Si 1.15 1.59 -2.65; O -1.05 -0.75 3.05; O -0.97 3.13 -0.57; Si 2.14 2.65 0.14; Si -1.74 -1.13 -2.75; Si 1.34 -1.35 -3.01"}}}}, "charges_with_no_value": {"+3": "In r²SCAN a hole lies in the film, or in a new bond between its anions, in most or all of the cells."}, "doubts": ["Some of these results are doubtful; see the notes after them."], "notes_on_the_results": {"doubts": ["No lower charge than the stablest was tried."]}, "run_times": ["the guest's starting places, by geometry alone, 3 runs: 11 to 23 s each on 4 vCPUs (AMD EPYC 9755).", "relaxations with a learned potential, and not DFT, 24 runs (117 atoms): 6 to 34 s each on one shared H100.", "relaxations at each charge, in r²SCAN at the searches' cutoff, in our DFT code, 3 runs (117 atoms): 96 to 116 s each on one H100.", "single points in r²SCAN, then r²SCAN+rVV10, then PBEsol, with the search for lower states, in our DFT code, 12 runs (116 to 117 atoms): 46 to 329 s each on 8 vCPUs (AMD EPYC, AMD EPYC 9755).", "single points in HSE06, then DD-PBE0, with the search for lower states, in our DFT code, 3 runs (116 atoms): 15 to 24 s each on one H200.", "relaxations of the film with the guest taken out, in r²SCAN at the searches' cutoff, in our DFT code, 3 runs (116 atoms): 140 to 290 s each on 4 vCPUs (AMD EPYC 9755).", "single points in HSE06, then DD-PBE0, with the search for lower states, in our DFT code, 9 runs (117 atoms): 15 to 49 s each on one H100.", "single points in r²SCAN, with the search for lower states, in our DFT code (116 atoms): 199 s on 8 vCPUs (AMD EPYC 9755).", "the free atom in r²SCAN, in our DFT code (1 atoms): 520 s on 8 vCPUs (AMD EPYC).", "the free atom in r²SCAN+rVV10, in our DFT code (1 atoms): 533 s on 8 vCPUs (AMD EPYC).", "the free atom in PBEsol, in our DFT code (1 atoms): 472 s on 8 vCPUs (AMD EPYC).", "the free atom in HSE06, in our DFT code (1 atoms): 110 s on 8 vCPUs (AMD EPYC).", "the free atom in DD-PBE0, in our DFT code (1 atoms): 110 s on 8 vCPUs (AMD EPYC 9755).", "the guest's own crystal, relaxed in r²SCAN, in our DFT code (1 atoms): 16 s on 8 vCPUs (AMD EPYC).", "the guest's own crystal, relaxed in r²SCAN+rVV10, in our DFT code (1 atoms): 16 s on 8 vCPUs (AMD EPYC).", "the guest's own crystal, relaxed in PBEsol, in our DFT code (1 atoms): 12 s on 8 vCPUs (AMD EPYC)."]}